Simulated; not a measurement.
{"formula": "BaMgBiH", "space_group": "P3m1", "property": "spin–orbit splittings at the band edges", "method": {"name": "r²SCAN with spin–orbit coupling", "program": "dft", "known_error": "In our tests on 11 semiconductors with no atom heavier than tellurium, r²SCAN's split-off energies were typically 5% under the measured ones (in Carrier and Wei, arXiv:cond-mat/0403409), while its gaps are usually too narrow, and its spin splittings have had only one test against measurement (Sakano et al., arXiv:1205.3005)."}, "notes": ["The bands, and so the gap, were made self-consistent with spin–orbit coupling, with no atom moved.", "Coordinates of k are in the reciprocal axes of the conventional cell.", "The remaining notes are on the crystal's structure and ground state.", "Without spin–orbit coupling, the gap in r²SCAN+rVV10 of a compound of Pb, Bi or Po can be far wider than the real one, as it is in PbTe and Bi₂Te₃.", "With spin–orbit coupling a gap in r²SCAN+rVV10 is usually too narrow, so it needn't be nearer the real one than the gap without."], "structure": {"cell": {"a": 4.815, "c": 5.253}, "sites": [["Ba", "1a", 0, 0, 0], ["Mg", "1b", "1/3", "2/3", 0.4356], ["Bi", "1c", "2/3", "1/3", 0.5464], ["H", "1b", "1/3", "2/3", 0.0745]], "relaxed_in": "r²SCAN+rVV10", "starting_structure": "a calculated one from the Alexandria database"}, "values": {"r²SCAN_gap_without_the_coupling_eV": 1.84, "r²SCAN_gap_with_the_coupling_eV": 1.42, "valence_top_at": "A", "conduction_bottom_at": "near k = (0.01, 0, 0)", "valence_split_off_energy_eV": 1.61, "valence_spin_splitting_meV": 0, "valence_spin_splitting_coefficient_α_eV_Å": "under 0.05", "conduction_spin_splitting_meV": 20, "conduction_spin_splitting_coefficient_α_eV_Å": 0.65}, "ground_state": {"method": "r²SCAN+rVV10", "program": "dft", "energy_above_hull_meV_per_atom": 0, "magnetic_order": "none"}, "notes_on_the_results": {"notes": ["Without the coupling, the valence edge at A has three levels within 103 meV. With it, the second pair of levels there lies 79 meV lower than the first, and the third 1.66 eV lower. That fits one threefold level which the crystal field has split, with a split-off energy of 1.61 eV, though the levels' orbitals weren't examined.", "Without the coupling, the conduction edge isn't a threefold level that lies clear of the other bands, so it gets no split-off energy.", "Spins at the valence edge: the band's two branches lie within 1 meV of each other. Near A they have no splitting that is linear in k, or one with a coefficient under 0.05 eV Å. The fit gives about 0.028, which is too small to be resolved here.", "Spins at the conduction edge: the band's two branches lie 20 meV apart. The edge lies 0.016 Å⁻¹ from Γ, where time reversal makes them meet, and 5.0 meV lower than the band there. Near Γ they part by 2αk, with a linear coefficient α of 0.65 eV Å across [0 0 1] and next to nothing along it. The spins circle round the point at right angles to k, in Rashba's pattern. Their component along any one axis makes up at most 50% of their squared length, with each direction of k weighted by its splitting squared. Rashba's pattern makes up 100% of the spins' squared length, with the same weights."]}, "run_times": {"this_property": ["r²SCAN single point, 2 runs (4 atoms): 3 s (5×5×5 k-mesh) and 4 s (448 k-points) on 4 vCPUs (AMD EPYC).", "r²SCAN single point with band energies, 2 runs (4 atoms, 5×5×5 k-mesh): 3 s (bands at 6 k-points) and 5 s (bands at 75 k-points) on 4 vCPUs (AMD EPYC).", "r²SCAN+SOC single point with band energies (4 atoms, 5×5×5 k-mesh, with a search for the band edges over many further k-points): 8 s on 16 vCPUs (AMD EPYC).", "Together these used 3.1 vCPU-minutes."]}}